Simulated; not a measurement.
{"formula": "NiIn3", "space_group": "Pnma", "property": "orbital make-up of the electronic states", "method": {"name": "r²SCAN, with Löwdin's projections of the states", "program": "our DFT code", "known_error": "In our tests on 61 crystals, our DFT code and VASP agreed within 0.05 eV on a centre and 1 point on a share nine times in ten, but another choice of orbitals often changes a share by 10 to 60% of itself, and typically moves a centre by 0.1 eV, or by 0.3 for an early metal's d and 0.7 for a metal's p."}, "notes": ["Our DFT code projects the states on free atoms' orbitals, made orthogonal by Löwdin's method, and our own script averages over energy, so counts and shares are approximate.", "A shell's centre is the mean energy of the middle 80% of its filled states, over all its element's atoms, and its marks are the means around their 10% and 90% points. Its count includes its share of the bonds, so a formally empty shell has one too.", "Energies are from the Fermi level, and states are counted down to −12 eV, or −17 for In 5s and In 5p. A shell may have gaps between its marks, so its centre is a mean and needn't be a level. Weight in a distant band can pull a mark far out, and the centre too.", "Densities of states are of both spins, and are converged to about 5%, except beside narrow peaks and in dips. Those at the Fermi level are averaged over about 0.1 eV, so beside a steep edge they take in its tail.", "The rest of the states lies in shells that aren't named, such as most elements' outer s, or in no orbital, as between the atoms. Most metals' empty p shells aren't projected on, so their neighbours' counts and shares take in part of that weight.", "These states are calculated without spin–orbit coupling, which would split In 5p."], "structure": {"cell": {"a": 7.142, "b": 8.106, "c": 5.518}, "sites": [["Ni", "4c", 0.136, 0.25, 0.0537], ["In", "4c", 0.493, 0.25, 0.9], ["In", "8d", 0.172, 0.5542, 0.8566]], "relaxed_in": "r²SCAN", "starting_structure": "a calculated one from the Alexandria database"}, "values": {"filled_shells": {"Ni 3d": {"electrons_per_atom": 8.9, "centre_eV": -1.98, "lower_mark_eV": -3.0, "upper_mark_eV": -1.1}, "In 5s": {"electrons_per_atom": 1.1, "centre_eV": -5.5, "lower_mark_eV": -9.2, "upper_mark_eV": -1.7}, "In 5p": {"electrons_per_atom": 2.0, "centre_eV": -3.84, "lower_mark_eV": -8.3, "upper_mark_eV": -0.8}}, "states_at_the_fermi_level_per_eV_per_atom": 0.34, "mean_states_per_eV_per_atom_in_ranges_from_the_fermi_level": {"−1.5 to 0 eV": 0.53, "−0.3 to 0 eV": 0.43, "0 to 0.3 eV": 0.3, "0 to 1.5 eV": 0.38}, "shares_at_the_fermi_level_percent": {"In 5p": 47, "Ni 3d": 29, "In 5s": 19, "the rest": 5}, "states_at_the_fermi_level_per_eV_per_atom_of_its_element": {"Ni 3d": 0.4, "In 5s": 0.087, "In 5p": 0.21}}, "ground_state": {"method": "r²SCAN", "program": "our DFT code", "energy_above_hull_meV_per_atom": 51, "magnetic_order": "none"}, "notes_on_the_results": {"notes": ["Within 1.5 eV of the Fermi level the density of states, per eV and atom and averaged over about 0.1 eV, is highest (1.00) at the lower end of that range. Within 1.5 eV of the Fermi level it is lowest (0.29) at +0.20 eV."]}, "run_times": {"this_property": ["Our DFT code, r²SCAN single point with density of states (16 atoms, 175 k-points, 864-point k-mesh for the density of states): 65 s on 16 vCPUs (Intel Xeon)."]}}